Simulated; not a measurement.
{"formula": "NaAgP2O6", "space_group": "C2/c", "property": "electric field gradients and quadrupole couplings", "method": {"name": "r²SCAN", "program": "dft", "known_error": "In our tests on 74 crystals, 83 quadrupole couplings of various elements lay typically 10% from the measured ones, and within 25% four times in five, though small ones can be far off."}, "notes": ["The gradients are for atoms at rest. Vzz is the tensor's principal value of largest size. A coupling is the size of eQVzz/h, for the isotope's tabulated quadrupole moment Q (Stone, IAEA, INDC(NDS)-0833, 2021). A site's number counts its element's sites in the structure's order.", "The remaining notes are on the crystal's structure and ground state.", "r²SCAN puts Cu's and Ag's filled d levels too high, so such a compound's gap is typically 0.8 to 1.5 eV too narrow, and can close."], "values": {"sites": {"Na": {"Vzz_1e21_V_per_m2": -1.54, "asymmetry": 0.16, "Vzz_axis": "towards a neighbouring O", "isotope": "23Na", "quadrupole_coupling_size_MHz": 3.87, "highest_NQR_line_MHz": 1.94}, "Ag": {"Vzz_1e21_V_per_m2": 6.52, "asymmetry": 0.37}, "P": {"Vzz_1e21_V_per_m2": -8.4, "asymmetry": 0.5}, "O1": {"Vzz_1e21_V_per_m2": 8.49, "asymmetry": 0.3, "isotope": "17O", "quadrupole_coupling_size_MHz": 5.25, "highest_NQR_line_MHz": 1.55}, "O2": {"Vzz_1e21_V_per_m2": 8.25, "asymmetry": 0.15, "isotope": "17O", "quadrupole_coupling_size_MHz": 5.1, "highest_NQR_line_MHz": 1.52}, "O3": {"Vzz_1e21_V_per_m2": 12.9, "asymmetry": 0.55, "isotope": "17O", "quadrupole_coupling_size_MHz": 8.0, "highest_NQR_line_MHz": 2.28}}}, "structure": {"cell": {"a": 10.378, "b": 10.295, "c": 4.67, "beta": 95.71}, "sites": [["Na", "4e", 0, 0.213, 0.25], ["Ag", "4e", 0, 0.5966, 0.25], ["P", "8f", 0.2162, 0.0876, 0.7778], ["O", "8f", 0.1321, 0.1983, 0.6823], ["O", "8f", 0.1398, 0.3993, 0.204], ["O", "8f", 0.1717, 0.0394, 0.0828]], "relaxed_in": "r²SCAN", "starting_structure": "a calculated one from the Alexandria database"}, "ground_state": {"method": "r²SCAN", "program": "dft", "energy_above_hull_meV_per_atom": 24, "magnetic_order": "none"}, "run_times": {"this_property": ["r²SCAN single point with electric field gradients (20 atoms, 168 k-points): 10 s on 16 vCPUs (Intel Xeon)."]}}